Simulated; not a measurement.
{"material": "amorphous Hf₅₀Al₃₉Si₁₁ oxide", "nominal_atomic_percent": {"Al": 13.9, "Hf": 17.83, "O": 64.35, "Si": 3.92}, "how_its_cells_were_made": "The learned potential PET-MAD-S 1.6 cooled 6 melts of about 101 atoms (starting temperature 3700 to 4300 K) at 82 to 94 K/ps, with its pressure corrected to DFT's, to 45% of their starting temperature, and then to 300 K in a few ps. VASP, in r²SCAN+rVV10 without spin, then relaxed each glass's atoms and volume at 0 K. Springs kept the hot anions from pairing. So fast a quench leaves more disorder than a real glass has, and the composition may really crystallise or unmix.", "cells": 6, "density": {"method": "The volume that VASP's r²SCAN+rVV10 gave after the learned potential's quench.", "known_error": "It was 4% from the measured density (root mean square) in 45 oxide glasses and dense films.", "g_per_cm3": 6.55}, "thermal_conductivity": {"method": "Calculated by the harmonic theory of Allen and Feldman, in r²SCAN+rVV10 without spin, by our plane-wave PAW DFT code. That relaxed each cell's atoms again at its volume, to 0.003 eV/Å, and found its force constants by perturbation theory, at 500 eV and Γ. They were interpolated to 4×4×4 wavevectors, with the long-ranged forces of the Born charges. A mode's diffusivity sums its couplings to the others by the heat flux, and we gave that sum's delta function a Gaussian's standard deviation of 1.3 meV, which is four spacings of the lower half of the modes. The modes have Bose–Einstein statistics, and the structure is frozen at every temperature. Anharmonicity, the long free paths of sound waves, any electrons' heat and a film's interfaces are left out.", "known_error": "It usually reads low, and it failed its check on films. For about 55 bulk oxide glasses at room temperature, it gave a median 0.8 of the measured value, and 0.65 to 1.1 for eight in ten. About a quarter of those were measured as diffusivities, which we multiplied by our own heat capacities. For 19 oxide and nitride films the median was 0.8 too, but that range was 0.5 to 1.6, and it predicted the changes between one laboratory's films no better than assuming none. In–Zn and In–Ga–Zn oxides read 0.45 to 0.75, and no oxide of Hf or Zr could be checked. Other temperatures are nearly unchecked, and the cold values can be much lower still, as Si₃N₄'s was at 100 K.", "numerical_tests": "In tests on three to fourteen oxide cells each, other k-points, a higher cutoff or HSE06 moved the value at 300 K by under 2%. Twice the atoms moved Al₂O₃'s by 2%, and SiO₂'s by −1 ± 8%. VASP's force constants, with our own sum, agreed within 3% in two cells.", "cautions": ["Some of these results are doubtful; see the notes after them."], "at_300_k_w_per_m_k": 0.817, "its_standard_error_over_the_cells": 0.01, "by_cell_at_300_k_w_per_m_k": {"1": 0.794, "2": 0.821, "3": 0.82, "4": 0.776, "5": 0.87, "6": 0.818}, "thermal_diffusivity_at_300_k_mm2_per_s": 0.337, "by_temperature_w_per_m_k": {"100 K": 0.361, "150 K": 0.522, "200 K": 0.649, "250 K": 0.745, "300 K": 0.817, "400 K": 0.91, "500 K": 0.963, "600 K": 0.996}, "notes_on_the_results": {"cautions": ["In cell 3, some interpolated modes away from Γ are imaginary, and are left out."]}}, "minimum_thermal_conductivity": {"method": "Cahill and Pohl's formula, for comparison, with the speeds of sound from Voigt's averages of VASP's r²SCAN+rVV10 elastic constants. For those a learned potential proposed how the ions follow a strain.", "known_error": "For about 75 oxides and nitrides, the value at 300 K was a median 1.0 times the measured one, and 0.7 to 1.6 for eight in ten. Such cells' Young's moduli average about a fifth under the measured ones, so the speeds are probably a tenth low.", "longitudinal_and_transverse_speeds_km_per_s": [5.12, 2.71], "at_300_k_w_per_m_k": 0.99, "at_high_temperature_w_per_m_k": 1.1}, "thermodynamics": {"method": "Our harmonic sums over the same r²SCAN+rVV10 modes of our DFT code, at constant volume.", "known_error": "They weren't checked against measurements. They leave out anharmonicity, expansion, the glass transition and the configurational entropy.", "heat_capacity_j_per_g_k": {"100 K": 0.138, "150 K": 0.215, "200 K": 0.279, "250 K": 0.331, "300 K": 0.37, "400 K": 0.424, "500 K": 0.456, "600 K": 0.476}, "vibrational_entropy_at_300_k_j_per_k_and_mole_of_atoms": 17.1, "zero_point_energy_mev_per_atom": 80.1}, "vibrations": {"method": "Our sums over the same harmonic r²SCAN+rVV10 modes and Allen–Feldman diffusivities of our DFT code, with the cells pooled. A participation ratio is 1 where all atoms share a mode's energy equally.", "known_error": "They weren't checked against measurements. In four cells of various glasses, VASP's wavenumbers agreed within about 5 cm⁻¹ (root mean square). So small a cell describes the lowest band poorly, and overstates a localised mode's participation ratio.", "columns": ["per cent of the modes", "their mean diffusivity in mm²/s", "per cent of the conductivity at 300 K", "their mean participation ratio at Γ", "per cent of the infrared intensity at Γ, by the Born charges of every cell"], "by_wavenumber_per_cm": {"0 to 100": [7.3, 0.578, 17.7, 0.17, 0.8], "100 to 200": [15.1, 0.355, 21.9, 0.28, 3.9], "200 to 300": [14.1, 0.315, 16.8, 0.41, 8.4], "300 to 400": [13.2, 0.315, 14.1, 0.41, 14.7], "400 to 500": [13.2, 0.311, 12.1, 0.37, 17.6], "500 to 600": [11.6, 0.284, 8.2, 0.33, 16.2], "600 to 700": [8.7, 0.279, 4.9, 0.29, 13.4], "700 to 800": [7.0, 0.253, 2.9, 0.23, 9.6], "800 to 900": [5.1, 0.185, 1.2, 0.13, 6.4], "900 to 1000": [2.8, 0.09, 0.2, 0.06, 4.1], "1000 to 1100": [1.6, 0.1, 0.1, 0.05, 3.8], "1100 to 1200": [0.2, 0.092, 0.0, 0.03, 0.9], "1200 to 1300": [0.1, 0.039, 0.0, 0.02, 0.3]}}, "dielectric_response": {"method": "Perturbation theory in r²SCAN+rVV10 by our DFT code, on a shifted 2×2×2 mesh, with the ions' part from the harmonic modes at Γ. One soft mode can dominate that part in a cell, so these are medians over every cell.", "known_error": "These weren't themselves checked against measurements. In 356 oxide cells both constants were a median 2% above those of a method in VASP, whose static constant erred by about 25% against measured oxides. That one was 1.6 to 1.8 times too high for five of nine films with much La or Zr, and only 0.4 to 0.6 of the four highest measured constants, those of Nb₂O₅, SrTa₂O₆, LaLuO₃ and a bismuth borate.", "electronic_dielectric_constant": 3.55, "static_dielectric_constant": 14.3, "mean_born_charges_e": {"Al": 2.96, "Hf": 4.7, "O": -2.15, "Si": 3.42}}, "run_times": ["r²SCAN+rVV10 relaxation, perturbation theory with a field and Allen–Feldman sums in our DFT code, 6 runs (101 atoms): 533 to 666 s each on 16 vCPUs (AMD EPYC)."]}